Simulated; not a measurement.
{"material": "amorphous SiO₂/largely crystalline HfO₂ with an oxide layer of 75% Sr and 25% Y", "family": "dipole layers between amorphous silica and largely crystalline hafnia", "design": {"dopant": "Y", "codopant": "Sr", "share": 75}, "added_cations_1e14_per_cm2": {"Sr": 5.44, "Y": 1.81}, "method": "Learned potentials made this structure. NEP89 quenched the two films, and PET-MAD relaxed them, and then, with every mass set to 25 u, melted the middle of the stack at 5000 K, held it at 3200 K for 4.5 ps, cooled it to 1400 K in 9 ps and then to 100 K, and relaxed it. r²SCAN at 500 eV (PAW, Γ point, dipole correction) then relaxed it for up to 12 steps, towards 0.12 eV/Å. Atoms tagged 0 stayed where the potentials put them, and those tagged 2 moved as one body. The undoped stacks' and crystalline oxides' values were calculated beforehand in the DFT code, with the same PAW files. A threshold shift is the vacuum step of a blank, which is the same stack with a layer of HfO₂, less this stack's.", "check_against_measurements": "This method missed its check: for six elements, differences between mean shifts were 0.32 V off, where 0.25 was allowed and predicting no change gives 0.44. That supports a large change's direction, and not its size. The other quantities are unchecked. Measured with Sr alone, in other stacks: the most negative of five caps of unknown dose (Kirsch et al., Applied Physics Letters, 2008), whose shifts were 0.25 to 0.6 V in size (Sivasubramani et al., VLSI Symposium 2007). Measured with Y alone, in other stacks: −0.14 V for 0.1 nm of its oxide, and −0.22 V for 0.7 nm (Zheng et al., IEEE Transactions on Electron Devices, 2022).", "limits": "There is no silicon channel, gate metal or fixed charge, and the layer was put at the interface by hand. The potentials have no explicit long-range electrostatics. PET-MAD's energies favour large dipoles more than r²SCAN's do, so it probably exaggerates differences between layers. The slab's free faces can set its gap. The melt's height is fixed by an assumed volume for each oxide, which the added thickness mostly repeats.", "note": "This is one small glass. Its step scatters from glass to glass by 0.6 to 1.2 V, depending on the layer, so only the mean of many is a prediction. A state's shares are as the DFT code divides it among the atoms, and another division would give other shares.", "zero_of_the_shifts": "The blank only adds HfO₂ to HfO₂, which should shift nothing, yet its vacuum step lies 0.26 ± 0.05 V from that of the stack with no layer, for an unknown cause. So the zero of these shifts is unsure by about that much, and those from the blank were mostly more negative than the measured ones.", "threshold_shift_of_all_cells_V": {"mean": -1.021, "standard_error": 0.069, "cells": 126, "mean_from_the_stack_with_no_layer": -0.76}, "r2SCAN": {"vacuum_step_hafnia_less_silica_eV": 0.99, "slab_gap_eV": 3.136, "highest_filled_state_shares": {"O": 0.95, "Si": 0.0, "Hf": 0.04, "Sr": 0.01, "Y": 0.0}, "lowest_empty_state_shares": {"O": 0.67, "Si": 0.32, "Hf": 0.0, "Sr": 0.01, "Y": 0.0}, "threshold_shift_V": -2.355, "largest_force_left_eV_per_angstrom": 0.074, "dopants": {"Sr": {"effective_coordination_number": 5.29, "oxygen_bond_angstrom": 2.531, "share_of_its_oxygens_on_Si": 0.64, "share_of_its_oxygens_on_Hf": 0.32}, "Y": {"effective_coordination_number": 4.77, "oxygen_bond_angstrom": 2.219, "share_of_its_oxygens_on_Si": 0.33, "share_of_its_oxygens_on_Hf": 0.56}}, "Si_O_Si_bridges": 43, "oxygens_on_one_Si": 10, "O_O_bonds": 0}, "structure_from_the_learned_potentials": {"cell_angstrom": [10.5, 10.5, 29.0], "elements": "O O O O O Si Si O Si Si Si Si O O O O O O Si O O O Si O Si Si O Si Si O O O O O O Si O O O O Si O O O O Si Si Si O O O Si Si Si O O O O O O O Si O O O Si O O Si Si O O Hf O O O Hf Hf O O O O Hf O O Hf O O Hf O Hf O O O Hf O O O O O Hf Hf O O O O O O O Hf O O O O O O O Hf Hf Hf Hf O O O O O Hf O O Hf Hf O O Hf Hf O O Hf Hf O Hf Hf O O O Sr O O O Sr O O O Sr Sr O Sr Sr Y Y O", "tags": "00011101110100101100001110110011101000110001010010101100001001111000111112211211212111211122221112222112222221121112112221112222221211211211122111111111111111111", "positions_angstrom": [[0.65, 7.372, 8.591], [7.923, 1.244, 8.82], [8.606, 9.774, 5.807], [3.715, 3.987, 12.89], [3.336, 9.193, 9.538], [7.333, 7.141, 10.005], [7.054, 9.508, 6.25], [5.872, 7.996, 10.109], [8.612, 2.675, 8.973], [7.595, 5.857, 13.037], [3.577, 5.791, 7.182], [3.589, 10.483, 12.483], [9.646, 9.429, 8.115], [1.666, 3.479, 5.255], [8.763, 8.04, 10.097], [0.365, 2.667, 7.353], [2.489, 0.386, 11.322], [4.652, 4.686, 10.505], [6.63, 6.561, 6.985], [2.725, 1.775, 6.877], [2.504, 6.864, 6.583], [7.392, 6.573, 8.43], [5.122, 4.245, 12.007], [9.357, 3.081, 10.234], [6.58, 8.033, 15.092], [6.426, 0.661, 8.557], [5.74, 0.756, 10.024], [0.097, 6.376, 13.783], [10.016, 9.482, 6.547], [9.395, 3.806, 5.482], [0.433, 7.942, 13.65], [10.406, 5.878, 15.3], [7.58, 0.814, 12.02], [0.58, 0.2, 6.364], [7.228, 9.556, 15.218], [1.262, 1.297, 7.366], [8.175, 3.65, 7.795], [7.003, 2.709, 5.556], [6.975, 7.102, 16.374], [2.065, 4.634, 10.966], [0.353, 3.848, 6.206], [1.536, 0.612, 8.795], [5.041, 6.431, 7.274], [6.107, 2.969, 11.712], [3.737, 4.37, 6.436], [4.31, 8.278, 10.526], [5.783, 1.675, 5.865], [3.136, 2.977, 5.871], [1.145, 3.073, 13.037], [4.432, 2.27, 5.138], [4.18, 8.998, 11.989], [7.929, 3.869, 6.209], [3.236, 5.412, 10.184], [2.022, 10.109, 9.981], [6.676, 9.743, 7.823], [6.801, 7.912, 6.08], [5.627, 1.62, 7.5], [6.175, 0.134, 5.424], [5.875, 5.313, 12.944], [0.434, 5.36, 6.823], [0.163, 8.031, 6.13], [10.142, 8.456, 9.311], [0.653, 9.244, 10.335], [7.33, 7.362, 13.742], [4.887, 0.934, 12.512], [0.928, 6.899, 7.036], [2.892, 5.455, 8.614], [7.207, 5.324, 6.098], [6.16, 1.316, 11.558], [2.07, 4.261, 12.573], [3.45, 6.919, 10.77], [1.596, 5.667, 13.297], [10.343, 2.481, 18.412], [1.554, 0.088, 21.849], [10.299, 8.193, 23.859], [6.887, 6.488, 20.036], [6.733, 7.697, 18.349], [3.302, 1.505, 22.332], [1.604, 6.418, 18.271], [10.315, 1.205, 20.144], [6.803, 0.135, 23.804], [9.969, 2.656, 16.368], [10.3, 6.753, 22.335], [3.298, 6.474, 20.241], [4.979, 8.192, 14.98], [8.554, 5.035, 19.731], [5.05, 7.868, 22.045], [10.334, 9.171, 19.99], [1.552, 10.359, 19.682], [3.337, 3.943, 19.855], [5.051, 9.341, 23.434], [8.562, 5.34, 21.85], [3.301, 0.136, 23.805], [8.548, 7.866, 22.048], [3.262, 2.46, 18.271], [3.256, 1.217, 20.108], [10.298, 3.941, 19.921], [6.797, 8.194, 23.862], [5.051, 2.619, 22.042], [6.802, 5.384, 23.804], [5.051, 4.091, 23.433], [1.577, 5.007, 19.712], [4.934, 6.422, 18.236], [10.304, 5.384, 23.809], [3.301, 5.386, 23.807], [3.302, 8.196, 23.86], [8.562, 0.088, 21.85], [1.553, 5.338, 21.85], [10.303, 0.134, 23.807], [10.367, 7.676, 18.593], [8.458, 3.635, 18.188], [8.552, 2.617, 22.047], [3.305, 9.175, 20.012], [10.303, 6.488, 20.224], [1.581, 8.881, 18.132], [1.55, 7.866, 22.049], [6.768, 9.192, 19.851], [3.278, 7.703, 18.636], [3.3, 6.756, 22.334], [6.799, 6.755, 22.335], [1.552, 9.341, 23.434], [6.765, 3.936, 19.966], [8.607, 8.754, 18.179], [3.477, 2.284, 16.254], [5.056, 0.092, 21.849], [10.303, 2.944, 23.856], [8.552, 9.34, 23.434], [6.8, 2.945, 23.858], [1.554, 2.616, 22.045], [1.554, 4.09, 23.434], [8.557, 10.236, 19.725], [3.304, 2.944, 23.859], [5.047, 1.111, 18.218], [5.05, 5.033, 19.696], [6.8, 1.507, 22.334], [8.909, 6.172, 18.071], [4.984, 8.92, 18.051], [8.555, 4.09, 23.434], [5.04, 10.313, 19.734], [6.809, 1.211, 20.165], [6.743, 2.442, 18.461], [10.303, 1.503, 22.332], [5.052, 5.341, 21.848], [1.544, 3.645, 18.136], [6.785, 2.214, 16.304], [8.972, 9.364, 12.997], [9.654, 0.823, 14.192], [9.343, 5.941, 12.806], [8.565, 1.039, 18.176], [9.167, 2.779, 12.673], [5.104, 3.692, 18.042], [7.424, 6.152, 11.262], [7.817, 4.635, 14.226], [4.855, 0.096, 15.938], [2.915, 7.772, 13.855], [2.975, 10.337, 13.941], [5.187, 3.897, 15.555], [1.372, 1.662, 15.023], [8.904, 4.74, 16.199], [8.447, 0.862, 15.937], [1.496, 1.133, 18.095]]}, "structure_after_r2SCAN": {"cell_angstrom": [10.5, 10.5, 29.0], "elements": "O O O O O Si Si O Si Si Si Si O O O O O O Si O O O Si O Si Si O Si Si O O O O O O Si O O O O Si O O O O Si Si Si O O O Si Si Si O O O O O O O Si O O O Si O O Si Si O O Hf O O O Hf Hf O O O O Hf O O Hf O O Hf O Hf O O O Hf O O O O O Hf Hf O O O O O O O Hf O O O O O O O Hf Hf Hf Hf O O O O O Hf O O Hf Hf O O Hf Hf O O Hf Hf O Hf Hf O O O Sr O O O Sr O O O Sr Sr O Sr Sr Y Y O", "tags": "00011101110100101100001110110011101000110001010010101100001001111000111112211211212111211122221112222112222221121112112221112222221211211211122111111111111111111", "positions_angstrom": [[0.65, 7.372, 8.591], [7.923, 1.244, 8.82], [8.606, 9.774, 5.807], [3.813, 3.883, 12.742], [3.322, 9.114, 9.47], [7.353, 7.103, 9.977], [7.054, 9.508, 6.25], [5.896, 7.933, 10.088], [8.632, 2.667, 8.963], [7.738, 5.701, 12.777], [3.577, 5.791, 7.182], [3.645, 10.428, 12.412], [9.646, 9.429, 8.115], [1.666, 3.479, 5.255], [8.766, 8.035, 10.095], [0.365, 2.667, 7.353], [2.57, 0.373, 11.248], [4.718, 4.647, 10.368], [6.63, 6.561, 6.985], [2.725, 1.775, 6.877], [2.504, 6.864, 6.583], [7.392, 6.573, 8.43], [5.2, 4.173, 11.858], [9.482, 3.04, 10.16], [6.706, 7.87, 14.728], [6.426, 0.661, 8.557], [5.711, 0.671, 9.996], [0.186, 6.281, 13.553], [10.016, 9.482, 6.547], [9.395, 3.806, 5.482], [0.544, 7.833, 13.356], [10.41, 5.877, 15.081], [7.621, 0.726, 11.911], [0.58, 0.2, 6.364], [7.372, 9.375, 14.866], [1.262, 1.297, 7.366], [8.175, 3.65, 7.795], [7.003, 2.709, 5.556], [7.087, 6.872, 15.95], [2.125, 4.526, 10.882], [0.353, 3.848, 6.206], [1.536, 0.612, 8.795], [5.041, 6.431, 7.274], [6.144, 2.882, 11.53], [3.737, 4.37, 6.436], [4.325, 8.222, 10.465], [5.783, 1.675, 5.865], [3.136, 2.977, 5.871], [1.275, 2.912, 12.908], [4.432, 2.27, 5.138], [4.247, 8.979, 11.887], [7.929, 3.869, 6.209], [3.28, 5.359, 10.16], [2.052, 10.078, 9.944], [6.676, 9.743, 7.823], [6.801, 7.912, 6.08], [5.627, 1.62, 7.5], [6.175, 0.134, 5.424], [5.973, 5.216, 12.783], [0.434, 5.36, 6.823], [0.163, 8.031, 6.13], [10.146, 8.454, 9.313], [0.665, 9.247, 10.318], [7.477, 7.234, 13.388], [4.946, 0.884, 12.511], [0.928, 6.899, 7.036], [2.892, 5.455, 8.614], [7.207, 5.324, 6.098], [6.195, 1.24, 11.508], [2.164, 4.13, 12.481], [3.485, 6.861, 10.762], [1.696, 5.525, 13.207], [10.452, 2.279, 18.015], [1.678, -0.168, 21.395], [10.423, 7.937, 23.405], [6.986, 6.244, 19.611], [6.874, 7.461, 17.933], [3.426, 1.249, 21.878], [1.735, 6.199, 17.798], [10.447, 0.963, 19.69], [6.927, -0.121, 23.35], [10.038, 2.511, 15.958], [10.424, 6.497, 21.882], [3.418, 6.232, 19.775], [5.116, 8.052, 14.6], [8.657, 4.811, 19.324], [5.174, 7.612, 21.591], [10.466, 8.929, 19.518], [1.674, 10.126, 19.22], [3.453, 3.715, 19.422], [5.175, 9.085, 22.98], [8.686, 5.083, 21.396], [3.425, -0.12, 23.351], [8.672, 7.609, 21.594], [3.393, 2.25, 17.886], [3.366, 0.972, 19.649], [10.416, 3.718, 19.49], [6.921, 7.938, 23.408], [5.175, 2.363, 21.588], [6.926, 5.128, 23.35], [5.175, 3.835, 22.979], [1.695, 4.798, 19.261], [5.064, 6.199, 17.782], [10.428, 5.128, 23.355], [3.425, 5.13, 23.353], [3.426, 7.939, 23.406], [8.686, -0.168, 21.396], [1.677, 5.082, 21.396], [10.427, -0.123, 23.353], [10.484, 7.456, 18.12], [8.558, 3.425, 17.796], [8.676, 2.36, 21.593], [3.422, 8.937, 19.562], [10.438, 6.254, 19.751], [1.712, 8.669, 17.656], [1.674, 7.61, 21.595], [6.902, 8.941, 19.416], [3.411, 7.481, 18.188], [3.424, 6.5, 21.88], [6.923, 6.499, 21.882], [1.676, 9.085, 22.981], [6.873, 3.691, 19.571], [8.729, 8.564, 17.71], [3.637, 2.116, 15.876], [5.18, -0.164, 21.395], [10.427, 2.688, 23.402], [8.676, 9.084, 22.98], [6.924, 2.689, 23.404], [1.678, 2.36, 21.591], [1.678, 3.834, 22.98], [8.685, 9.998, 19.285], [3.428, 2.688, 23.405], [5.176, 0.903, 17.814], [5.168, 4.818, 19.266], [6.924, 1.25, 21.88], [8.944, 5.989, 17.68], [5.124, 8.705, 17.611], [8.679, 3.834, 22.98], [5.169, 10.061, 19.295], [6.94, 0.952, 19.724], [6.86, 2.22, 18.075], [10.427, 1.247, 21.879], [5.176, 5.085, 21.394], [1.656, 3.43, 17.701], [6.895, 2.009, 15.894], [9.088, 9.204, 12.734], [9.84, 0.596, 13.885], [9.487, 5.816, 12.53], [8.687, 0.847, 17.77], [9.346, 2.597, 12.569], [5.238, 3.481, 17.642], [7.509, 5.948, 11.051], [7.972, 4.43, 13.868], [5.03, -0.025, 15.55], [2.971, 7.662, 13.727], [3.016, 10.191, 13.838], [5.302, 3.741, 15.219], [1.499, 1.452, 14.876], [8.975, 4.559, 15.868], [8.568, 0.668, 15.576], [1.601, 0.92, 17.625]]}, "run_times": ["melt and quench of 2 cells with the learned potential PET-MAD, 64 runs (161 atoms): 2,506 to 7,075 s each on 4 vCPUs (AMD EPYC, Intel Xeon).", "r²SCAN relaxation, 128 runs (161 atoms): 135 to 1,122 s each on 16 vCPUs (AMD EPYC, Intel Xeon).", "HSE06 single point, 4 runs (161 atoms): 545 to 1,214 s each on 16 vCPUs (AMD EPYC, Intel Xeon)."]}